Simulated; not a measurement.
{"material": "Pm-3m LiTl(110) on I4/mmm ZrH₂(101)", "family": "joints between two conductors", "design": {"substrate": "ZrH2", "film": "LiTl", "fit": 1}, "method": "One abrupt interface between two stoichiometric slabs in vacuum, at 0 K, with the film strained to the substrate. Indices are on the axes of each space group's standard setting. Each crystal was relaxed beforehand in r²SCAN+rVV10 in VASP. The learned potential PET-MAD ranked its faces and endings, and with D3 chose the arrangement, and but for magnetic metals and some other magnets set the film's thinning and inner displacements and each slab's far face, which DFT holds as they are. r²SCAN+rVV10 in our DFT code (PAW, 480 eV, dipole correction) relaxed up to 6 Å on each side of the interface, and the same atoms of each slab alone, for up to three pairs of endings. The values are those of the pair with the highest work of separation less the cost of its two cuts, which is the potential's less what the bare slabs gain in DFT.", "check_against_measurements": {"summary": "The works were compared with published values for 30 pairs. The 6 pairs of solid elements, whose values rest on estimated surface energies, were 0.27 J/m² off (root mean square), but the 24 of a metal on a carbide, nitride or boride, mostly measured as liquid drops and then raised by 28% (the median by which the solid metals' calculated surface energies exceed their liquids' measured surface tensions), were 1.3 J/m² too high on average, and their differences hardly beat predicting none (1.15 against 1.26 J/m²). The work functions of 41 faces, nearly all of elements, were 0.31 eV off, and 0.11 eV too low on average. Works between other compounds, and the distance, are unchecked. About a fifth of the library was added after this comparison: most of its magnets, ordered alloys and semimetals, every crystal of over 24 atoms, and those with Pr, Nd or a noble gas.", "properties": {"work of separation": {"bar": "missed, with an error in a change of 1.18 J/m², against a bar of 0.45 and 1.44 for predicting no change", "least_change_taken_as_resolved": "1.45 J/m²"}, "contact potential": {"bar": "missed, with an error in a change of 0.41 eV, against a bar of 0.30 and 0.82 for predicting no change", "least_change_taken_as_resolved": "0.45 eV"}}}, "warnings": ["Nothing tests how far the two crystals would react in time, or whether this interface could be grown. Other faces, endings or oxygen contents can give very different values."], "substrate": {"formula": "ZrH2", "space_group": "I4/mmm", "lattice_lengths_A": [3.508, 3.508, 4.443], "face": "(101)", "cells_in_the_ending": 1, "outer_planes_before_relaxing": "H, Zr at 0.7 Å, H at 1.4 Å, H at 2.8 Å", "on_the_relaxed_bare_face": "each element's outermost atom lies at a depth of 0.0 Å for H and 0.9 Å for Zr", "bare_work_function_eV": 3.81}, "film": {"formula": "LiTl", "space_group": "Pm-3m", "lattice_lengths_A": [3.43, 3.43, 3.43], "face": "(110)", "cells_in_the_ending": 1, "outer_planes_before_relaxing": "LiTl, LiTl at 2.4 Å", "on_the_relaxed_bare_face": "each element's outermost atom lies at a depth of 0.0 Å for Li and 0.1 Å for Tl", "note": "The lattice lengths are the unstrained crystal's, and the bare levels the strained film's.", "bare_work_function_eV": 3.55}, "fit": "4 cells of LiTl(110) on 7 of ZrH₂(101), with [1-11] along [1-3-1], in 69.5 Å² and 124 atoms; the film is strained by +4.3% and +0.2% in the plane and −1.5% along its normal", "values": {"work_of_separation_J_per_m2": 1.31, "shortest_distance_across_A": 1.94, "contact_potential_eV": -0.26}, "standard_errors": {}, "definitions": {"work_of_separation_J_per_m2": "The energy to part the interface into two relaxed slabs, with the film still strained.", "shortest_distance_across_A": "The shortest distance between an atom of the substrate and one of the film.", "contact_potential_eV": "The film's work function less the substrate's, on the bare faces that join."}, "search": ["the learned potential PET-MAD, with D3's dispersion, relaxed 32 placings, and has a work of separation of 1.48 J/m² for this one", "ZrH₂ ends, before relaxing and in one cell of its face, in H, Zr at 0.7 Å, H at 1.4 Å, H at 2.8 Å", "LiTl ends, before relaxing and in one cell of its face, in LiTl, LiTl at 2.4 Å"], "other_endings": [], "bonding": "shortest distance across 1.94 Å (Li–H, the film's atom first); contacts within 1.17 times their covalent radii and 0.7 Å of both atoms' shortest: Tl–Zr 7.2 per nm² at 3.00–3.42 Å, Li–Zr 1.4 per nm² at 3.11 Å", "structure": {"cell_A": [[0.365, 5.964, 0.0], [-11.472, 2.982, 0.0], [0.0, 0.0, 34.56]], "symbols": "H Zr H H Zr H H Zr H H Zr H H Zr H H Zr H H Zr H H Zr H H Zr H H Zr H H Zr H H Zr H H Zr H H Zr H H Zr H H Zr H H Zr H H Zr H H Zr H H Zr H H Zr H H Zr H H Zr H H Zr H H Zr H H Zr H H Zr H H Zr H Li Tl Li Tl Li Tl Li Tl Li Tl Li Tl Li Tl Li Tl Li Tl Li Tl Li Tl Li Tl Li Tl Li Tl Li Tl Li Tl Li Tl Li Tl Li Tl Li Tl", "substrate_atoms": 84, "positions_from_the_learned_potential_A": [[-7.21, 4.47, 6.56], [-8.85, 5.48, 7.42], [-5.71, 3.53, 8.08], [-9.07, 5.62, 9.45], [-5.93, 3.67, 10.21], [-7.6, 4.7, 10.89], [-6.09, 3.77, 12.27], [-7.77, 4.79, 12.92], [-9.41, 5.82, 13.67], [-7.88, 4.8, 15.03], [-8.0, 2.81, 15.75], [-6.36, 3.87, 16.1], [-8.69, 7.45, 6.56], [-10.33, 8.46, 7.42], [-7.2, 6.52, 8.08], [-10.55, 8.6, 9.45], [-7.41, 6.65, 10.21], [-9.08, 7.69, 10.89], [-7.57, 6.75, 12.27], [-9.25, 7.78, 12.94], [-10.89, 8.81, 13.68], [-9.34, 7.8, 15.05], [-9.53, 5.83, 15.77], [-7.8, 6.83, 16.28], [-3.88, 4.47, 6.56], [-5.52, 5.48, 7.42], [-2.38, 3.53, 8.08], [-5.74, 5.62, 9.45], [-2.6, 3.67, 10.21], [-4.27, 4.7, 10.89], [-2.76, 3.77, 12.27], [-4.41, 4.79, 12.95], [-6.07, 5.8, 13.65], [-4.48, 4.84, 15.06], [-4.68, 2.88, 15.86], [-3.02, 4.02, 16.51], [-5.36, 7.45, 6.56], [-7.36, 2.5, 7.42], [-3.87, 6.52, 8.08], [-7.59, 2.63, 9.45], [-4.08, 6.65, 10.21], [-6.11, 1.72, 10.89], [-4.24, 6.75, 12.27], [-6.26, 1.82, 12.94], [-7.92, 2.83, 13.69], [-6.34, 1.84, 15.04], [-6.18, 5.83, 15.71], [-4.56, 6.86, 16.43], [-10.54, 4.47, 6.56], [-0.7, 2.5, 7.42], [-9.04, 3.53, 8.08], [-0.93, 2.63, 9.45], [-9.26, 3.67, 10.21], [-10.93, 4.7, 10.89], [-9.43, 3.77, 12.26], [-11.1, 4.81, 12.94], [-1.27, 2.86, 13.71], [-11.21, 4.87, 15.05], [-10.97, 8.89, 15.78], [-9.62, 3.85, 16.51], [-0.55, 4.47, 6.56], [-2.19, 5.48, 7.42], [-10.53, 6.52, 8.08], [-2.41, 5.62, 9.45], [-10.74, 6.65, 10.21], [-0.94, 4.7, 10.89], [-10.92, 6.76, 12.27], [-1.1, 4.81, 12.94], [-2.75, 5.84, 13.7], [-1.2, 4.91, 15.05], [-1.37, 2.98, 15.8], [-11.13, 6.89, 16.38], [-2.4, 1.49, 6.56], [-4.03, 2.5, 7.42], [-0.9, 0.55, 8.08], [-4.26, 2.63, 9.45], [-1.12, 0.69, 10.21], [-2.78, 1.72, 10.89], [-1.29, 0.8, 12.27], [-2.95, 1.83, 12.95], [-4.6, 2.85, 13.73], [-3.04, 1.93, 15.05], [-2.84, 5.96, 15.78], [-1.49, 1.0, 16.28], [-3.12, 4.81, 28.0], [-3.3, 1.82, 27.89], [-1.91, 0.71, 25.49], [-4.5, 5.93, 25.67], [-3.11, 4.81, 23.23], [-3.29, 1.83, 23.23], [-1.88, 0.69, 20.93], [-4.45, 5.92, 20.8], [-3.33, 4.49, 18.41], [-3.14, 1.66, 18.51], [-5.9, 7.04, 28.0], [-6.08, 4.06, 27.89], [-4.68, 2.95, 25.49], [-7.65, 2.2, 25.67], [-5.89, 7.05, 23.23], [-6.07, 4.07, 23.23], [-4.72, 2.94, 20.77], [-7.7, 2.34, 20.74], [-5.72, 7.24, 18.44], [-6.24, 4.19, 18.47], [-9.04, 3.32, 28.0], [-8.86, 6.29, 27.89], [-7.46, 5.19, 25.49], [-10.42, 4.44, 25.67], [-9.03, 3.32, 23.23], [-8.85, 6.3, 23.23], [-7.4, 5.28, 20.91], [-10.39, 4.45, 20.95], [-9.4, 3.51, 18.42], [-8.66, 6.44, 18.59], [-0.35, 2.57, 28.0], [-0.16, 5.55, 27.89], [-10.24, 7.42, 25.49], [-1.73, 3.7, 25.67], [-0.34, 2.58, 23.23], [-0.15, 5.56, 23.23], [-10.3, 7.44, 20.85], [-1.77, 3.64, 20.8], [-0.13, 2.37, 18.58], [-0.5, 5.35, 18.55]], "relaxed_positions_A": [[-7.21, 4.47, 6.56], [-8.85, 5.48, 7.42], [-5.71, 3.53, 8.08], [-9.07, 5.62, 9.45], [-5.93, 3.67, 10.21], [-7.6, 4.7, 10.89], [-6.11, 3.78, 12.28], [-7.8, 4.81, 12.93], [-9.44, 5.83, 13.67], [-7.91, 4.82, 15.03], [-8.04, 2.84, 15.71], [-6.39, 3.9, 16.13], [-8.69, 7.45, 6.56], [-10.33, 8.46, 7.42], [-7.2, 6.52, 8.08], [-10.55, 8.6, 9.45], [-7.41, 6.65, 10.21], [-9.08, 7.69, 10.89], [-7.6, 6.76, 12.27], [-9.28, 7.79, 12.96], [-10.93, 8.81, 13.68], [-9.38, 7.8, 15.06], [-9.57, 5.83, 15.76], [-7.84, 6.86, 16.29], [-3.88, 4.47, 6.56], [-5.52, 5.48, 7.42], [-2.38, 3.53, 8.08], [-5.74, 5.62, 9.45], [-2.6, 3.67, 10.21], [-4.27, 4.7, 10.89], [-2.78, 3.78, 12.27], [-4.45, 4.81, 12.96], [-6.11, 5.82, 13.65], [-4.53, 4.86, 15.05], [-4.73, 2.91, 15.85], [-3.07, 4.03, 16.49], [-5.36, 7.45, 6.56], [-7.36, 2.5, 7.42], [-3.87, 6.52, 8.08], [-7.59, 2.63, 9.45], [-4.08, 6.65, 10.21], [-6.11, 1.72, 10.89], [-4.26, 6.76, 12.27], [-6.29, 1.83, 12.95], [-7.95, 2.85, 13.66], [-6.37, 1.86, 15.03], [-6.22, 5.87, 15.7], [-4.6, 6.88, 16.47], [-10.54, 4.47, 6.56], [-0.7, 2.5, 7.42], [-9.04, 3.53, 8.08], [-0.93, 2.63, 9.45], [-9.26, 3.67, 10.21], [-10.93, 4.7, 10.89], [-9.46, 3.77, 12.27], [-11.13, 4.82, 12.97], [-1.3, 2.86, 13.7], [-11.25, 4.87, 15.06], [-11.0, 8.89, 15.79], [-9.65, 3.86, 16.51], [-0.55, 4.47, 6.56], [-2.19, 5.48, 7.42], [-10.53, 6.52, 8.08], [-2.41, 5.62, 9.45], [-10.74, 6.65, 10.21], [-0.94, 4.7, 10.89], [-10.94, 6.76, 12.27], [-1.13, 4.82, 12.97], [-2.78, 5.85, 13.69], [-1.23, 4.92, 15.06], [-1.43, 2.98, 15.79], [-11.17, 6.88, 16.4], [-2.4, 1.49, 6.56], [-4.03, 2.5, 7.42], [-0.9, 0.55, 8.08], [-4.26, 2.63, 9.45], [-1.12, 0.69, 10.21], [-2.78, 1.72, 10.89], [-1.31, 0.8, 12.27], [-2.99, 1.85, 12.97], [-4.63, 2.86, 13.72], [-3.08, 1.94, 15.05], [-2.89, 5.96, 15.76], [-1.53, 1.0, 16.26], [-3.16, 4.88, 28.08], [-3.34, 1.9, 27.97], [-1.94, 0.79, 25.57], [-4.54, 6.01, 25.75], [-3.15, 4.89, 23.31], [-3.33, 1.9, 23.31], [-1.88, 0.74, 20.96], [-4.45, 5.99, 20.87], [-3.5, 4.57, 18.42], [-3.14, 1.77, 18.49], [-5.93, 7.12, 28.08], [-6.12, 4.13, 27.97], [-4.72, 3.02, 25.57], [-7.68, 2.28, 25.75], [-5.92, 7.12, 23.31], [-6.11, 4.14, 23.31], [-4.78, 2.98, 20.8], [-7.78, 2.37, 20.82], [-5.69, 7.29, 18.44], [-6.36, 4.25, 18.51], [-9.08, 3.39, 28.08], [-8.89, 6.37, 27.97], [-7.5, 5.26, 25.57], [-10.46, 4.52, 25.75], [-9.07, 3.4, 23.31], [-8.88, 6.38, 23.31], [-7.42, 5.35, 20.94], [-10.37, 4.53, 21.02], [-9.42, 3.62, 18.42], [-8.82, 6.62, 18.58], [-0.38, 2.64, 28.08], [-0.2, 5.62, 27.97], [-10.27, 7.5, 25.57], [-1.76, 3.77, 25.75], [-0.37, 2.65, 23.31], [-0.19, 5.63, 23.31], [-10.38, 7.54, 20.9], [-1.81, 3.67, 20.86], [-0.15, 2.37, 18.56], [-0.68, 5.39, 18.52]], "largest_force_eV_per_A": 0.049}, "run_times": ["structure search with the learned potential PET-MAD and D3 (124 atoms): 121 s on 16 vCPUs (Intel Xeon).", "r²SCAN+rVV10 relaxation of a slab in our DFT code, 3 runs (40 to 124 atoms): 34 to 202 s each on 16 vCPUs (AMD EPYC).", "r²SCAN+rVV10 single point of a slab in our DFT code, 3 runs (40 to 124 atoms): 30 to 190 s each on 16 vCPUs (AMD EPYC)."]}